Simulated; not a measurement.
{"material": "amorphous Hf₀.₉Y₀.₁O₁.₁₉N₀.₅₁ on 4H-SiC", "family": "amorphous insulators on GaN and silicon carbide", "design": {"channel": "4H-SiC", "host": "Hf", "guest": "Y", "share": 0.1, "nitrogen": 0.3}, "what": "one periodic stack of partly crystallised Hf₀.₉Y₀.₁O₁.₁₉N₀.₅₁ and 4H-SiC(0001), with two interfaces", "formula": "Hf33Y4C120H24N22O51Si120", "method": "Quenched from the melt with the learned potential PET-MAD, and partly relaxed in r²SCAN with the channel's inner planes held. The barriers use this stack's line-up, HSE06 edges for the channel, and dielectric-dependent PBE0 edges for the vibrating glass. The channel is two mirrored halves, whose backs are capped with hydrogen and face each other across a gap.", "check_against_measurements": {"summary": "Barriers for holes were compared with 18 photoemission values from three groups, mostly of simple oxides on GaN. A change of insulator within one group's values was 0.63 eV off, against 1.03 eV for predicting no change, but among the metal oxides alone it was hardly better than predicting no change. Barriers for electrons failed the same check (1.6 eV off, no better than no change), and oxynitrides, the interface's own dipole and the other properties are unchecked.", "properties": {"barrier for holes": {"bar": "missed, with an error in a change of 0.63 eV, where 0.5 was allowed and predicting no change gives 1.03", "least_change_taken_as_resolved": "0.65 eV"}}, "failed": {"barrier for electrons": "an error in a change of 1.63 eV, against a bar of 0.50 and 1.60 for predicting no change"}}, "known_limit": "Against 12 measured cases on GaN and SiC, ten of this method's conduction edges were within about 0.8 eV, as often high as low. MgO's was about 3 eV too low, and that of an oxide of Al and Ti 1.5 eV too high. So a change in the barrier for electrons between insulators was no better than predicting none.", "caveats": ["By our own rule, a cell is partly crystallised if its cations' strongest Bragg peak is over half a perfect crystal's. Glassy ones have 0.15 to 0.4 of it, and some lie between.", "The hybrid's gaps of these glasses can miss those of real films by about 2 eV either way. Silica's is 9.9 eV against a measured 8.9 (Afanas'ev and Stesmans, 2000), and MgO's barriers on GaN are 2.3 eV for holes and 0.1 for electrons, against a measured 1.2 and 2.8 (Supardan and colleagues, 2019)."], "against_photoemission": "This very pair wasn't compared. In the check's HfO₂ on 4H-SiC, the insulator's conduction edge over the channel's valence edge is 0.23 eV above one group's measured value, and the barrier for holes is 0.57 eV above one group's measured value. Nitrogen moves the valence edge, and this design may miss by another amount.", "quench_ps": 13.8, "partly_crystallised": true, "strongest_bragg_peak_of_the_cations": 0.522, "barriers_ev": {"electrons": 0.174, "holes": 1.008}, "r2scan_gap_at_one_k_point_ev": 2.236, "largest_force_left_ev_angstrom": 0.07, "structure_from_learned_potential": {"lattice_angstrom": [[9.228, 5.328, 0.0], [-9.228, 5.328, 0.0], [0.0, 0.0, 43.839]], "sites_fractional": [["Si", 0.0035, 0.5031, 0.627], ["Si", 0.1761, 0.8396, 0.6243], ["Si", 0.0035, 0.0086, 0.6244], ["Si", 0.1693, 0.3368, 0.6267], ["Si", 0.3345, 0.6723, 0.6285], ["Si", 0.338, 0.1733, 0.6256], ["Si", 0.5025, 0.5046, 0.6263], ["Si", 0.669, 0.8414, 0.6252], ["Si", 0.5061, 0.0086, 0.624], ["Si", 0.6694, 0.3448, 0.6244], ["Si", 0.8407, 0.6748, 0.6255], ["Si", 0.8374, 0.1727, 0.6247], ["C", 0.1692, 0.6695, 0.6116], ["C", 0.3388, 0.0071, 0.6105], ["C", 0.1705, 0.1729, 0.6111], ["C", 0.3347, 0.5052, 0.6127], ["C", 0.5006, 0.8372, 0.6116], ["C", 0.5012, 0.3392, 0.6103], ["C", 0.6711, 0.6727, 0.6118], ["C", 0.8355, 0.0053, 0.6105], ["C", 0.6718, 0.175, 0.6109], ["C", 0.8401, 0.5083, 0.6114], ["C", 0.0066, 0.8408, 0.6117], ["C", 0.0042, 0.3377, 0.6114], ["Si", 0.1671, 0.6666, 0.5682], ["Si", 0.3343, 0.0013, 0.5675], ["Si", 0.1675, 0.1683, 0.5678], ["Si", 0.3331, 0.5008, 0.5686], ["Si", 0.4994, 0.8331, 0.5681], ["Si", 0.4998, 0.3343, 0.5676], ["Si", 0.6672, 0.6673, 0.5682], ["Si", 0.8334, 0.0008, 0.5675], ["Si", 0.6675, 0.168, 0.5676], ["Si", 0.8349, 0.5017, 0.568], ["Si", 0.001, 0.8343, 0.5678], ["Si", 0.0011, 0.3343, 0.568], ["C", 0.1667, 0.5, 0.5534], ["C", 0.3333, 0.8333, 0.5534], ["C", 0.1667, 1.0, 0.5534], ["C", 0.3333, 0.3333, 0.5534], ["C", 0.5, 0.6667, 0.5534], ["C", 0.5, 0.1667, 0.5534], ["C", 0.6667, 0.5, 0.5534], ["C", 0.8333, 0.8333, 0.5534], ["C", 0.6667, 1.0, 0.5534], ["C", 0.8333, 0.3333, 0.5534], ["C", 0.0, 0.6667, 0.5534], ["C", 0.0, 0.1667, 0.5534], ["Si", 0.1667, 0.5, 0.5102], ["Si", 0.3333, 0.8333, 0.5102], ["Si", 0.1667, 1.0, 0.5102], ["Si", 0.3333, 0.3333, 0.5102], ["Si", 0.5, 0.6667, 0.5102], ["Si", 0.5, 0.1667, 0.5102], ["Si", 0.6667, 0.5, 0.5102], ["Si", 0.8333, 0.8333, 0.5102], ["Si", 0.6667, 1.0, 0.5102], ["Si", 0.8333, 0.3333, 0.5102], ["Si", 0.0, 0.6667, 0.5102], ["Si", 0.0, 0.1667, 0.5102], ["C", 0.1667, 0.6667, 0.4959], ["C", 0.3333, 0.0, 0.4959], ["C", 0.1667, 0.1667, 0.4959], ["C", 0.3333, 0.5, 0.4959], ["C", 0.5, 0.8333, 0.4959], ["C", 0.5, 0.3333, 0.4959], ["C", 0.6667, 0.6667, 0.4959], ["C", 0.8333, 0.0, 0.4959], ["C", 0.6667, 0.1667, 0.4959], ["C", 0.8333, 0.5, 0.4959], ["C", 0.0, 0.8333, 0.4959], ["C", 0.0, 0.3333, 0.4959], ["Si", 0.1667, 0.6667, 0.4528], ["Si", 0.3333, 0.0, 0.4528], ["Si", 0.1667, 0.1667, 0.4528], ["Si", 0.3333, 0.5, 0.4528], ["Si", 0.5, 0.8333, 0.4528], ["Si", 0.5, 0.3333, 0.4528], ["Si", 0.6667, 0.6667, 0.4528], ["Si", 0.8333, 0.0, 0.4528], ["Si", 0.6667, 0.1667, 0.4528], ["Si", 0.8333, 0.5, 0.4528], ["Si", 0.0, 0.8333, 0.4528], ["Si", 0.0, 0.3333, 0.4528], ["C", 1.0, 0.5, 0.4386], ["C", 0.1667, 0.8333, 0.4386], ["C", 0.0, 0.0, 0.4386], ["C", 0.1667, 0.3333, 0.4386], ["C", 0.3333, 0.6667, 0.4386], ["C", 0.3333, 0.1667, 0.4386], ["C", 0.5, 0.5, 0.4386], ["C", 0.6667, 0.8333, 0.4386], ["C", 0.5, 1.0, 0.4386], ["C", 0.6667, 0.3333, 0.4386], ["C", 0.8333, 0.6667, 0.4386], ["C", 0.8333, 0.1667, 0.4386], ["Si", 1.0, 0.5, 0.3954], ["Si", 0.1667, 0.8333, 0.3954], ["Si", 0.0, 0.0, 0.3954], ["Si", 0.1667, 0.3333, 0.3954], ["Si", 0.3333, 0.6667, 0.3954], ["Si", 0.3333, 0.1667, 0.3954], ["Si", 0.5, 0.5, 0.3954], ["Si", 0.6667, 0.8333, 0.3954], ["Si", 0.5, 1.0, 0.3954], ["Si", 0.6667, 0.3333, 0.3954], ["Si", 0.8333, 0.6667, 0.3954], ["Si", 0.8333, 0.1667, 0.3954], ["C", 0.1667, 0.6667, 0.381], ["C", 0.3333, 0.0, 0.381], ["C", 0.1667, 0.1667, 0.381], ["C", 0.3333, 0.5, 0.381], ["C", 0.5, 0.8333, 0.381], ["C", 0.5, 0.3333, 0.381], ["C", 0.6667, 0.6667, 0.381], ["C", 0.8333, 0.0, 0.381], ["C", 0.6667, 0.1667, 0.381], ["C", 0.8333, 0.5, 0.381], ["C", 0.0, 0.8333, 0.381], ["C", 0.0, 0.3333, 0.381], ["H", 0.1667, 0.6667, 0.3566], ["H", 0.3333, 0.0, 0.3566], ["H", 0.1667, 0.1667, 0.3566], ["H", 0.3333, 0.5, 0.3566], ["H", 0.5, 0.8333, 0.3566], ["H", 0.5, 0.3333, 0.3566], ["H", 0.6667, 0.6667, 0.3566], ["H", 0.8333, 0.0, 0.3566], ["H", 0.6667, 0.1667, 0.3566], ["H", 0.8333, 0.5, 0.3566], ["H", 0.0, 0.8333, 0.3566], ["H", 0.0, 0.3333, 0.3566], ["Si", 0.9955, 0.4964, 0.0006], ["Si", 0.1636, 0.829, 0.9985], ["Si", 0.9952, 0.9971, 0.9993], ["Si", 0.1609, 0.3301, 0.9992], ["Si", 0.3265, 0.6637, 0.0012], ["Si", 0.3278, 0.1622, 0.0001], ["Si", 0.4931, 0.5011, 0.0013], ["Si", 0.6619, 0.8306, 0.0006], ["Si", 0.4957, 0.9958, 0.0001], ["Si", 0.6655, 0.3303, 0.0024], ["Si", 0.8264, 0.662, 0.9988], ["Si", 0.8307, 0.1624, 0.0008], ["C", 0.1619, 0.6642, 0.0148], ["C", 0.3301, 0.9969, 0.0139], ["C", 0.1624, 0.1646, 0.0138], ["C", 0.3261, 0.4967, 0.0146], ["C", 0.4953, 0.8304, 0.0144], ["C", 0.4965, 0.3327, 0.0138], ["C", 0.662, 0.664, 0.0145], ["C", 0.83, 0.9967, 0.0147], ["C", 0.6631, 0.1619, 0.0146], ["C", 0.8299, 0.4981, 0.0148], ["C", 0.9964, 0.8303, 0.0133], ["C", 0.9965, 0.33, 0.0143], ["Si", 0.1657, 0.6666, 0.0575], ["Si", 0.3324, 0.9991, 0.0572], ["Si", 0.1656, 0.1662, 0.0572], ["Si", 0.3317, 0.4993, 0.0577], ["Si", 0.4991, 0.833, 0.0576], ["Si", 0.4994, 0.3334, 0.0575], ["Si", 0.6664, 0.6664, 0.0575], ["Si", 0.8331, 0.9994, 0.0576], ["Si", 0.6661, 0.1656, 0.0578], ["Si", 0.8332, 0.5004, 0.0577], ["Si", 0.9995, 0.8329, 0.0567], ["Si", 0.9998, 0.3328, 0.0575], ["C", 0.1667, 0.5, 0.0717], ["C", 0.3333, 0.8333, 0.0717], ["C", 0.1667, 1.0, 0.0717], ["C", 0.3333, 0.3333, 0.0717], ["C", 0.5, 0.6667, 0.0717], ["C", 0.5, 0.1667, 0.0717], ["C", 0.6667, 0.5, 0.0717], ["C", 0.8333, 0.8333, 0.0717], ["C", 0.6667, 1.0, 0.0717], ["C", 0.8333, 0.3333, 0.0717], ["C", 0.0, 0.6667, 0.0717], ["C", 0.0, 0.1667, 0.0717], ["Si", 0.1667, 0.5, 0.1149], ["Si", 0.3333, 0.8333, 0.1149], ["Si", 0.1667, 1.0, 0.1149], ["Si", 0.3333, 0.3333, 0.1149], ["Si", 0.5, 0.6667, 0.1149], ["Si", 0.5, 0.1667, 0.1149], ["Si", 0.6667, 0.5, 0.1149], ["Si", 0.8333, 0.8333, 0.1149], ["Si", 0.6667, 1.0, 0.1149], ["Si", 0.8333, 0.3333, 0.1149], ["Si", 0.0, 0.6667, 0.1149], ["Si", 0.0, 0.1667, 0.1149], ["C", 0.1667, 0.6667, 0.1293], ["C", 0.3333, 0.0, 0.1293], ["C", 0.1667, 0.1667, 0.1293], ["C", 0.3333, 0.5, 0.1293], ["C", 0.5, 0.8333, 0.1293], ["C", 0.5, 0.3333, 0.1293], ["C", 0.6667, 0.6667, 0.1293], ["C", 0.8333, 0.0, 0.1293], ["C", 0.6667, 0.1667, 0.1293], ["C", 0.8333, 0.5, 0.1293], ["C", 0.0, 0.8333, 0.1293], ["C", 0.0, 0.3333, 0.1293], ["Si", 0.1667, 0.6667, 0.1723], ["Si", 0.3333, 0.0, 0.1723], ["Si", 0.1667, 0.1667, 0.1723], ["Si", 0.3333, 0.5, 0.1723], ["Si", 0.5, 0.8333, 0.1723], ["Si", 0.5, 0.3333, 0.1723], ["Si", 0.6667, 0.6667, 0.1723], ["Si", 0.8333, 0.0, 0.1723], ["Si", 0.6667, 0.1667, 0.1723], ["Si", 0.8333, 0.5, 0.1723], ["Si", 0.0, 0.8333, 0.1723], ["Si", 0.0, 0.3333, 0.1723], ["C", 1.0, 0.5, 0.1865], ["C", 0.1667, 0.8333, 0.1865], ["C", 0.0, 0.0, 0.1865], ["C", 0.1667, 0.3333, 0.1865], ["C", 0.3333, 0.6667, 0.1865], ["C", 0.3333, 0.1667, 0.1865], ["C", 0.5, 0.5, 0.1865], ["C", 0.6667, 0.8333, 0.1865], ["C", 0.5, 1.0, 0.1865], ["C", 0.6667, 0.3333, 0.1865], ["C", 0.8333, 0.6667, 0.1865], ["C", 0.8333, 0.1667, 0.1865], ["Si", 1.0, 0.5, 0.2297], ["Si", 0.1667, 0.8333, 0.2297], ["Si", 0.0, 0.0, 0.2297], ["Si", 0.1667, 0.3333, 0.2297], ["Si", 0.3333, 0.6667, 0.2297], ["Si", 0.3333, 0.1667, 0.2297], ["Si", 0.5, 0.5, 0.2297], ["Si", 0.6667, 0.8333, 0.2297], ["Si", 0.5, 1.0, 0.2297], ["Si", 0.6667, 0.3333, 0.2297], ["Si", 0.8333, 0.6667, 0.2297], ["Si", 0.8333, 0.1667, 0.2297], ["C", 0.1667, 0.6667, 0.2441], ["C", 0.3333, 0.0, 0.2441], ["C", 0.1667, 0.1667, 0.2441], ["C", 0.3333, 0.5, 0.2441], ["C", 0.5, 0.8333, 0.2441], ["C", 0.5, 0.3333, 0.2441], ["C", 0.6667, 0.6667, 0.2441], ["C", 0.8333, 0.0, 0.2441], ["C", 0.6667, 0.1667, 0.2441], ["C", 0.8333, 0.5, 0.2441], ["C", 0.0, 0.8333, 0.2441], ["C", 0.0, 0.3333, 0.2441], ["H", 0.1667, 0.6667, 0.2685], ["H", 0.3333, 0.0, 0.2685], ["H", 0.1667, 0.1667, 0.2685], ["H", 0.3333, 0.5, 0.2685], ["H", 0.5, 0.8333, 0.2685], ["H", 0.5, 0.3333, 0.2685], ["H", 0.6667, 0.6667, 0.2685], ["H", 0.8333, 0.0, 0.2685], ["H", 0.6667, 0.1667, 0.2685], ["H", 0.8333, 0.5, 0.2685], ["H", 0.0, 0.8333, 0.2685], ["H", 0.0, 0.3333, 0.2685], ["O", 0.4923, 0.0747, 0.7215], ["O", 0.6312, 0.5692, 0.8366], ["N", 0.567, 0.8703, 0.7821], ["Hf", 0.672, 0.6849, 0.6839], ["O", 0.4709, 0.8232, 0.7249], ["O", 0.6716, 0.8477, 0.6628], ["N", 0.1897, 0.1502, 0.7212], ["N", 0.1697, 0.8234, 0.9592], ["N", 0.3152, 0.4714, 0.7236], ["O", 0.3035, 0.4384, 0.8415], ["Y", 0.6498, 0.4493, 0.8761], ["Hf", 0.7277, 0.5187, 0.7469], ["O", 0.9294, 0.7171, 0.7328], ["O", 0.1244, 0.9247, 0.7706], ["Hf", 0.1302, 0.7661, 0.868], ["O", 0.7729, 0.4187, 0.8399], ["Hf", 0.472, 0.6552, 0.7464], ["Hf", 0.37, 0.3361, 0.6936], ["O", 0.5129, 0.0182, 0.662], ["O", 0.025, 0.3024, 0.7235], ["O", 0.8871, 0.9269, 0.7153], ["O", 0.4938, 0.3192, 0.7264], ["Hf", 0.2611, 0.2801, 0.8709], ["N", 0.8338, 0.973, 0.902], ["Hf", 0.9436, 0.121, 0.696], ["Hf", 0.9489, 0.171, 0.811], ["N", 0.4206, 0.5577, 0.789], ["O", 0.8734, 0.5136, 0.8985], ["N", 0.5633, 0.2506, 0.9076], ["Hf", 0.3231, 0.5104, 0.9309], ["O", 0.9897, 0.4959, 0.9636], ["N", 0.9596, 0.7706, 0.848], ["Hf", 0.4443, 0.4, 0.8102], ["O", 0.2856, 0.9431, 0.9024], ["O", 0.6597, 0.317, 0.9645], ["Hf", 0.6145, 0.0269, 0.7516], ["O", 0.2469, 0.7336, 0.7902], ["O", 0.4213, 0.6938, 0.9103], ["N", 0.788, 0.2043, 0.7833], ["Hf", 0.359, 0.8233, 0.9289], ["O", 0.3177, 0.245, 0.7792], ["Hf", 0.9923, 0.176, 0.9274], ["O", 0.0031, 0.0193, 0.6619], ["Hf", 0.7442, 0.0696, 0.8714], ["O", 0.6262, 0.4135, 0.788], ["Hf", 0.9419, 0.3878, 0.7578], ["Y", 0.6262, 0.7648, 0.8181], ["Hf", 0.1088, 0.7302, 0.7569], ["O", 0.7927, 0.7383, 0.7879], ["N", 0.323, 0.6786, 0.6684], ["Hf", 0.9663, 0.9609, 0.8666], ["O", 0.5564, 0.9948, 0.903], ["N", 0.9905, 0.0016, 0.9593], ["Hf", 0.9286, 0.8923, 0.7585], ["O", 0.1954, 0.8501, 0.6619], ["O", 0.0984, 0.1456, 0.8409], ["Hf", 0.4463, 0.093, 0.8722], ["O", 0.7626, 0.0886, 0.7191], ["O", 0.4232, 0.416, 0.9067], ["O", 0.8294, 0.1601, 0.9632], ["N", 0.8205, 0.659, 0.9598], ["N", 0.9242, 0.557, 0.7795], ["Hf", 0.189, 0.3012, 0.7532], ["Hf", 0.4252, 0.9041, 0.8111], ["Hf", 0.4941, 0.3299, 0.9419], ["O", 0.0104, 0.4922, 0.6643], ["O", 0.2294, 0.8858, 0.722], ["O", 0.1119, 0.5775, 0.7304], ["O", 0.3231, 0.6603, 0.9634], ["O", 0.7834, 0.3824, 0.7289], ["O", 0.1664, 0.3322, 0.6658], ["O", 0.9879, 0.0914, 0.7729], ["Hf", 0.8384, 0.612, 0.8166], ["O", 0.9098, 0.2636, 0.849], ["Hf", 0.9867, 0.4223, 0.8808], ["O", 0.8402, 0.1722, 0.6627], ["Hf", 0.1677, 0.9977, 0.9337], ["N", 0.432, 0.264, 0.8513], ["O", 0.2889, 0.9243, 0.8442], ["Hf", 0.9815, 0.6416, 0.9364], ["N", 0.1313, 0.119, 0.9014], ["Y", 0.0491, 0.8767, 0.6916], ["O", 0.1544, 0.6631, 0.9075], ["O", 0.4814, 0.0887, 0.7818], ["Hf", 0.169, 0.5035, 0.6923], ["Hf", 0.8168, 0.8336, 0.9371], ["O", 0.4745, 0.4977, 0.9631], ["O", 0.85, 0.6948, 0.6642], ["Hf", 0.2498, 0.5594, 0.8139], ["Hf", 0.3367, 0.1109, 0.7446], ["O", 0.338, 0.1801, 0.6628], ["O", 0.1083, 0.5825, 0.8482], ["N", 0.3271, 0.1613, 0.9609], ["N", 0.0949, 0.3785, 0.7888], ["O", 0.989, 0.8188, 0.9094], ["O", 0.4222, 0.7465, 0.8365], ["N", 0.5874, 0.084, 0.8417], ["N", 0.6416, 0.643, 0.7299], ["N", 0.8471, 0.2335, 0.9064], ["Hf", 0.6609, 0.2483, 0.8092], ["Hf", 0.3711, 0.8706, 0.6911], ["O", 0.5008, 0.9911, 0.9618], ["O", 0.6639, 0.8294, 0.9635], ["O", 0.1453, 0.385, 0.9015], ["O", 0.6704, 0.3599, 0.6607], ["Y", 0.6806, 0.2184, 0.6909], ["Hf", 0.6684, 0.1631, 0.9335], ["N", 0.5063, 0.509, 0.6655], ["O", 0.1566, 0.3334, 0.961], ["N", 0.8119, 0.9739, 0.8389]]}, "structure_after_r2scan": {"lattice_angstrom": [[9.228, 5.328, 0.0], [-9.228, 5.328, 0.0], [0.0, 0.0, 43.839]], "sites_fractional": [["Si", 0.0032, 0.5012, 0.6263], ["Si", 0.1758, 0.838, 0.6239], ["Si", 0.0038, 0.0064, 0.6242], ["Si", 0.1697, 0.3349, 0.626], ["Si", 0.3335, 0.6696, 0.6278], ["Si", 0.3381, 0.1719, 0.625], ["Si", 0.5036, 0.5035, 0.626], ["Si", 0.6692, 0.8397, 0.6247], ["Si", 0.5055, 0.0061, 0.6237], ["Si", 0.669, 0.3418, 0.6243], ["Si", 0.8401, 0.6728, 0.6252], ["Si", 0.8384, 0.1707, 0.6247], ["C", 0.1686, 0.6681, 0.6111], ["C", 0.3388, 0.0057, 0.6102], ["C", 0.1703, 0.1707, 0.6107], ["C", 0.3354, 0.5035, 0.6123], ["C", 0.5007, 0.8356, 0.6113], ["C", 0.5019, 0.3378, 0.61], ["C", 0.6714, 0.6716, 0.6113], ["C", 0.8361, 0.0038, 0.6104], ["C", 0.6721, 0.1728, 0.6109], ["C", 0.8392, 0.5061, 0.6113], ["C", 0.0064, 0.839, 0.6114], ["C", 0.0042, 0.3359, 0.6111], ["Si", 0.1669, 0.6663, 0.5681], ["Si", 0.3344, 0.0012, 0.5675], ["Si", 0.1674, 0.1678, 0.5678], ["Si", 0.3333, 0.5005, 0.5686], ["Si", 0.4993, 0.8328, 0.568], ["Si", 0.4999, 0.334, 0.5676], ["Si", 0.6673, 0.667, 0.568], ["Si", 0.8336, 0.0006, 0.5675], ["Si", 0.6677, 0.1677, 0.5677], ["Si", 0.8347, 0.5014, 0.568], ["Si", 0.001, 0.834, 0.5678], ["Si", 0.001, 0.3338, 0.568], ["C", 0.1667, 0.5, 0.5534], ["C", 0.3333, 0.8333, 0.5534], ["C", 0.1667, 1.0, 0.5534], ["C", 0.3333, 0.3333, 0.5534], ["C", 0.5, 0.6667, 0.5534], ["C", 0.5, 0.1667, 0.5534], ["C", 0.6667, 0.5, 0.5534], ["C", 0.8333, 0.8333, 0.5534], ["C", 0.6667, 1.0, 0.5534], ["C", 0.8333, 0.3333, 0.5534], ["C", 0.0, 0.6667, 0.5534], ["C", 0.0, 0.1667, 0.5534], ["Si", 0.1667, 0.5, 0.5102], ["Si", 0.3333, 0.8333, 0.5102], ["Si", 0.1667, 1.0, 0.5102], ["Si", 0.3333, 0.3333, 0.5102], ["Si", 0.5, 0.6667, 0.5102], ["Si", 0.5, 0.1667, 0.5102], ["Si", 0.6667, 0.5, 0.5102], ["Si", 0.8333, 0.8333, 0.5102], ["Si", 0.6667, 1.0, 0.5102], ["Si", 0.8333, 0.3333, 0.5102], ["Si", 0.0, 0.6667, 0.5102], ["Si", 0.0, 0.1667, 0.5102], ["C", 0.1667, 0.6667, 0.4959], ["C", 0.3333, 0.0, 0.4959], ["C", 0.1667, 0.1667, 0.4959], ["C", 0.3333, 0.5, 0.4959], ["C", 0.5, 0.8333, 0.4959], ["C", 0.5, 0.3333, 0.4959], ["C", 0.6667, 0.6667, 0.4959], ["C", 0.8333, 0.0, 0.4959], ["C", 0.6667, 0.1667, 0.4959], ["C", 0.8333, 0.5, 0.4959], ["C", 0.0, 0.8333, 0.4959], ["C", 0.0, 0.3333, 0.4959], ["Si", 0.1667, 0.6667, 0.4528], ["Si", 0.3333, 0.0, 0.4528], ["Si", 0.1667, 0.1667, 0.4528], ["Si", 0.3333, 0.5, 0.4528], ["Si", 0.5, 0.8333, 0.4528], ["Si", 0.5, 0.3333, 0.4528], ["Si", 0.6667, 0.6667, 0.4528], ["Si", 0.8333, 0.0, 0.4528], ["Si", 0.6667, 0.1667, 0.4528], ["Si", 0.8333, 0.5, 0.4528], ["Si", 0.0, 0.8333, 0.4528], ["Si", 0.0, 0.3333, 0.4528], ["C", 1.0, 0.5, 0.4386], ["C", 0.1667, 0.8333, 0.4386], ["C", 0.0, 0.0, 0.4386], ["C", 0.1667, 0.3333, 0.4386], ["C", 0.3333, 0.6667, 0.4386], ["C", 0.3333, 0.1667, 0.4386], ["C", 0.5, 0.5, 0.4386], ["C", 0.6667, 0.8333, 0.4386], ["C", 0.5, 1.0, 0.4386], ["C", 0.6667, 0.3333, 0.4386], ["C", 0.8333, 0.6667, 0.4386], ["C", 0.8333, 0.1667, 0.4386], ["Si", 1.0, 0.5, 0.3954], ["Si", 0.1667, 0.8333, 0.3954], ["Si", 0.0, 0.0, 0.3954], ["Si", 0.1667, 0.3333, 0.3954], ["Si", 0.3333, 0.6667, 0.3954], ["Si", 0.3333, 0.1667, 0.3954], ["Si", 0.5, 0.5, 0.3954], ["Si", 0.6667, 0.8333, 0.3954], ["Si", 0.5, 1.0, 0.3954], ["Si", 0.6667, 0.3333, 0.3954], ["Si", 0.8333, 0.6667, 0.3954], ["Si", 0.8333, 0.1667, 0.3954], ["C", 0.1667, 0.6667, 0.381], ["C", 0.3333, 0.0, 0.381], ["C", 0.1667, 0.1667, 0.381], ["C", 0.3333, 0.5, 0.381], ["C", 0.5, 0.8333, 0.381], ["C", 0.5, 0.3333, 0.381], ["C", 0.6667, 0.6667, 0.381], ["C", 0.8333, 0.0, 0.381], ["C", 0.6667, 0.1667, 0.381], ["C", 0.8333, 0.5, 0.381], ["C", 0.0, 0.8333, 0.381], ["C", 0.0, 0.3333, 0.381], ["H", 0.1667, 0.6667, 0.3566], ["H", 0.3333, 0.0, 0.3566], ["H", 0.1667, 0.1667, 0.3566], ["H", 0.3333, 0.5, 0.3566], ["H", 0.5, 0.8333, 0.3566], ["H", 0.5, 0.3333, 0.3566], ["H", 0.6667, 0.6667, 0.3566], ["H", 0.8333, 0.0, 0.3566], ["H", 0.6667, 0.1667, 0.3566], ["H", 0.8333, 0.5, 0.3566], ["H", 0.0, 0.8333, 0.3566], ["H", 0.0, 0.3333, 0.3566], ["Si", 0.995, 0.4936, 0.0004], ["Si", 0.1629, 0.8259, 0.9981], ["Si", 0.9949, 0.995, 0.999], ["Si", 0.1606, 0.328, 0.9991], ["Si", 0.3264, 0.6612, 0.0009], ["Si", 0.327, 0.1594, 0.9998], ["Si", 0.4934, 0.4991, 0.0008], ["Si", 0.6617, 0.8287, 0.0004], ["Si", 0.4951, 0.9933, 0.9999], ["Si", 0.6654, 0.3281, 0.0018], ["Si", 0.8261, 0.6597, 0.9985], ["Si", 0.8304, 0.1605, 0.0006], ["C", 0.1617, 0.6615, 0.0145], ["C", 0.3296, 0.9945, 0.0138], ["C", 0.1621, 0.1627, 0.0136], ["C", 0.3265, 0.4948, 0.0143], ["C", 0.495, 0.8282, 0.0142], ["C", 0.4965, 0.3306, 0.0134], ["C", 0.6617, 0.6623, 0.0143], ["C", 0.8296, 0.995, 0.0145], ["C", 0.6629, 0.1602, 0.0143], ["C", 0.8295, 0.4959, 0.0146], ["C", 0.9962, 0.8284, 0.0131], ["C", 0.9962, 0.3281, 0.0142], ["Si", 0.1657, 0.6661, 0.0574], ["Si", 0.3322, 0.9986, 0.0571], ["Si", 0.1655, 0.1657, 0.057], ["Si", 0.3317, 0.4989, 0.0575], ["Si", 0.4991, 0.8325, 0.0574], ["Si", 0.4993, 0.333, 0.0573], ["Si", 0.6661, 0.6659, 0.0573], ["Si", 0.8331, 0.999, 0.0574], ["Si", 0.6661, 0.1652, 0.0576], ["Si", 0.8329, 0.4999, 0.0575], ["Si", 0.9995, 0.8324, 0.0566], ["Si", 0.9997, 0.3324, 0.0574], ["C", 0.1667, 0.5, 0.0717], ["C", 0.3333, 0.8333, 0.0717], ["C", 0.1667, 1.0, 0.0717], ["C", 0.3333, 0.3333, 0.0717], ["C", 0.5, 0.6667, 0.0717], ["C", 0.5, 0.1667, 0.0717], ["C", 0.6667, 0.5, 0.0717], ["C", 0.8333, 0.8333, 0.0717], ["C", 0.6667, 1.0, 0.0717], ["C", 0.8333, 0.3333, 0.0717], ["C", 0.0, 0.6667, 0.0717], ["C", 0.0, 0.1667, 0.0717], ["Si", 0.1667, 0.5, 0.1149], ["Si", 0.3333, 0.8333, 0.1149], ["Si", 0.1667, 1.0, 0.1149], ["Si", 0.3333, 0.3333, 0.1149], ["Si", 0.5, 0.6667, 0.1149], ["Si", 0.5, 0.1667, 0.1149], ["Si", 0.6667, 0.5, 0.1149], ["Si", 0.8333, 0.8333, 0.1149], ["Si", 0.6667, 1.0, 0.1149], ["Si", 0.8333, 0.3333, 0.1149], ["Si", 0.0, 0.6667, 0.1149], ["Si", 0.0, 0.1667, 0.1149], ["C", 0.1667, 0.6667, 0.1293], ["C", 0.3333, 0.0, 0.1293], ["C", 0.1667, 0.1667, 0.1293], ["C", 0.3333, 0.5, 0.1293], ["C", 0.5, 0.8333, 0.1293], ["C", 0.5, 0.3333, 0.1293], ["C", 0.6667, 0.6667, 0.1293], ["C", 0.8333, 0.0, 0.1293], ["C", 0.6667, 0.1667, 0.1293], ["C", 0.8333, 0.5, 0.1293], ["C", 0.0, 0.8333, 0.1293], ["C", 0.0, 0.3333, 0.1293], ["Si", 0.1667, 0.6667, 0.1723], ["Si", 0.3333, 0.0, 0.1723], ["Si", 0.1667, 0.1667, 0.1723], ["Si", 0.3333, 0.5, 0.1723], ["Si", 0.5, 0.8333, 0.1723], ["Si", 0.5, 0.3333, 0.1723], ["Si", 0.6667, 0.6667, 0.1723], ["Si", 0.8333, 0.0, 0.1723], ["Si", 0.6667, 0.1667, 0.1723], ["Si", 0.8333, 0.5, 0.1723], ["Si", 0.0, 0.8333, 0.1723], ["Si", 0.0, 0.3333, 0.1723], ["C", 1.0, 0.5, 0.1865], ["C", 0.1667, 0.8333, 0.1865], ["C", 0.0, 0.0, 0.1865], ["C", 0.1667, 0.3333, 0.1865], ["C", 0.3333, 0.6667, 0.1865], ["C", 0.3333, 0.1667, 0.1865], ["C", 0.5, 0.5, 0.1865], ["C", 0.6667, 0.8333, 0.1865], ["C", 0.5, 1.0, 0.1865], ["C", 0.6667, 0.3333, 0.1865], ["C", 0.8333, 0.6667, 0.1865], ["C", 0.8333, 0.1667, 0.1865], ["Si", 1.0, 0.5, 0.2297], ["Si", 0.1667, 0.8333, 0.2297], ["Si", 0.0, 0.0, 0.2297], ["Si", 0.1667, 0.3333, 0.2297], ["Si", 0.3333, 0.6667, 0.2297], ["Si", 0.3333, 0.1667, 0.2297], ["Si", 0.5, 0.5, 0.2297], ["Si", 0.6667, 0.8333, 0.2297], ["Si", 0.5, 1.0, 0.2297], ["Si", 0.6667, 0.3333, 0.2297], ["Si", 0.8333, 0.6667, 0.2297], ["Si", 0.8333, 0.1667, 0.2297], ["C", 0.1667, 0.6667, 0.2441], ["C", 0.3333, 0.0, 0.2441], ["C", 0.1667, 0.1667, 0.2441], ["C", 0.3333, 0.5, 0.2441], ["C", 0.5, 0.8333, 0.2441], ["C", 0.5, 0.3333, 0.2441], ["C", 0.6667, 0.6667, 0.2441], ["C", 0.8333, 0.0, 0.2441], ["C", 0.6667, 0.1667, 0.2441], ["C", 0.8333, 0.5, 0.2441], ["C", 0.0, 0.8333, 0.2441], ["C", 0.0, 0.3333, 0.2441], ["H", 0.1667, 0.6667, 0.2685], ["H", 0.3333, 0.0, 0.2685], ["H", 0.1667, 0.1667, 0.2685], ["H", 0.3333, 0.5, 0.2685], ["H", 0.5, 0.8333, 0.2685], ["H", 0.5, 0.3333, 0.2685], ["H", 0.6667, 0.6667, 0.2685], ["H", 0.8333, 0.0, 0.2685], ["H", 0.6667, 0.1667, 0.2685], ["H", 0.8333, 0.5, 0.2685], ["H", 0.0, 0.8333, 0.2685], ["H", 0.0, 0.3333, 0.2685], ["O", 0.4907, 0.064, 0.721], ["O", 0.626, 0.5547, 0.8353], ["N", 0.5626, 0.8528, 0.7808], ["Hf", 0.6749, 0.686, 0.6843], ["O", 0.4777, 0.8142, 0.7226], ["O", 0.6723, 0.8452, 0.6622], ["N", 0.188, 0.1417, 0.7203], ["N", 0.1676, 0.8176, 0.9586], ["N", 0.3142, 0.4634, 0.7224], ["O", 0.2961, 0.4246, 0.8406], ["Y", 0.6468, 0.4406, 0.8758], ["Hf", 0.7245, 0.5081, 0.7473], ["O", 0.9267, 0.7061, 0.7321], ["O", 0.1196, 0.9132, 0.7694], ["Hf", 0.1234, 0.7543, 0.8682], ["O", 0.7675, 0.4053, 0.8397], ["Hf", 0.4702, 0.646, 0.7461], ["Hf", 0.3757, 0.3348, 0.6931], ["O", 0.5111, 0.0122, 0.6615], ["O", 0.0258, 0.2952, 0.723], ["O", 0.8819, 0.9137, 0.7145], ["O", 0.4918, 0.3076, 0.7258], ["Hf", 0.2587, 0.2713, 0.8708], ["N", 0.8319, 0.9659, 0.9014], ["Hf", 0.9427, 0.112, 0.6963], ["Hf", 0.947, 0.1589, 0.8105], ["N", 0.4072, 0.5352, 0.7873], ["O", 0.8746, 0.5104, 0.8973], ["N", 0.5588, 0.2424, 0.9072], ["Hf", 0.3213, 0.5043, 0.9307], ["O", 0.988, 0.4914, 0.9633], ["N", 0.9571, 0.7623, 0.8468], ["Hf", 0.4398, 0.3861, 0.8098], ["O", 0.2822, 0.9339, 0.9023], ["O", 0.6584, 0.3137, 0.9638], ["Hf", 0.6114, 0.0145, 0.7512], ["O", 0.2453, 0.7217, 0.7891], ["O", 0.4182, 0.6868, 0.9096], ["N", 0.784, 0.1916, 0.7828], ["Hf", 0.3583, 0.8176, 0.929], ["O", 0.3152, 0.2306, 0.7786], ["Hf", 0.9914, 0.1729, 0.9277], ["O", 0.0034, 0.0138, 0.6617], ["Hf", 0.7422, 0.0611, 0.8709], ["O", 0.6207, 0.3973, 0.7876], ["Hf", 0.9371, 0.3737, 0.7571], ["Y", 0.6262, 0.7529, 0.8176], ["Hf", 0.1049, 0.7177, 0.7565], ["O", 0.787, 0.7186, 0.7867], ["N", 0.3211, 0.6722, 0.6675], ["Hf", 0.9638, 0.9511, 0.8663], ["O", 0.5542, 0.9886, 0.9027], ["N", 0.9901, 0.9971, 0.9588], ["Hf", 0.9232, 0.8785, 0.7582], ["O", 0.1959, 0.8482, 0.6614], ["O", 0.0958, 0.1347, 0.8406], ["Hf", 0.4412, 0.0812, 0.8718], ["O", 0.7624, 0.0819, 0.7191], ["O", 0.4219, 0.4104, 0.9062], ["O", 0.8293, 0.1569, 0.9629], ["N", 0.8209, 0.6559, 0.9593], ["N", 0.9205, 0.5438, 0.779], ["Hf", 0.1932, 0.2979, 0.7531], ["Hf", 0.4219, 0.8893, 0.811], ["Hf", 0.4916, 0.3237, 0.9417], ["O", 0.0104, 0.4893, 0.6635], ["O", 0.2282, 0.8747, 0.7216], ["O", 0.1105, 0.5691, 0.7298], ["O", 0.3231, 0.6559, 0.9631], ["O", 0.7821, 0.375, 0.7283], ["O", 0.1687, 0.3304, 0.6648], ["O", 0.9803, 0.0763, 0.7723], ["Hf", 0.8374, 0.5987, 0.8166], ["O", 0.9061, 0.2531, 0.8484], ["Hf", 0.9832, 0.4125, 0.8805], ["O", 0.8427, 0.1688, 0.6627], ["Hf", 0.1679, 0.9934, 0.9335], ["N", 0.4263, 0.2508, 0.8507], ["O", 0.2856, 0.9078, 0.8441], ["Hf", 0.9796, 0.6354, 0.9362], ["N", 0.1281, 0.1113, 0.9011], ["Y", 0.0496, 0.8706, 0.6918], ["O", 0.1528, 0.6542, 0.9074], ["O", 0.4795, 0.0725, 0.7813], ["Hf", 0.1666, 0.4964, 0.6914], ["Hf", 0.8166, 0.8303, 0.937], ["O", 0.4754, 0.4936, 0.9626], ["O", 0.8488, 0.6923, 0.6636], ["Hf", 0.2438, 0.545, 0.8134], ["Hf", 0.3322, 0.0993, 0.7441], ["O", 0.3388, 0.179, 0.6621], ["O", 0.1018, 0.5733, 0.8473], ["N", 0.3246, 0.1558, 0.9604], ["N", 0.0902, 0.3646, 0.7879], ["O", 0.9866, 0.8115, 0.9086], ["O", 0.4217, 0.7313, 0.8351], ["N", 0.5825, 0.0707, 0.8413], ["N", 0.6358, 0.6285, 0.7295], ["N", 0.8451, 0.2261, 0.9059], ["Hf", 0.657, 0.235, 0.8089], ["Hf", 0.3712, 0.8634, 0.6905], ["O", 0.4991, 0.9868, 0.9616], ["O", 0.6649, 0.8272, 0.9632], ["O", 0.1428, 0.3769, 0.9012], ["O", 0.6684, 0.3526, 0.6607], ["Y", 0.6796, 0.2113, 0.6907], ["Hf", 0.6664, 0.1569, 0.9333], ["N", 0.5115, 0.5096, 0.6651], ["O", 0.1565, 0.3298, 0.9608], ["N", 0.8084, 0.9629, 0.8383]]}, "definitions": "The barrier for holes is the channel's valence edge less the insulator's, and that for electrons is the insulator's conduction edge less the channel's. By our own rule, the glass's valence edge passes over one filled level for every 20 anions, which in oxides usually puts it 0.2 to 0.7 eV under the highest, and with nitrogen can put it further. Its conduction edge passes over up to as many empty levels that are spread over fewer than ten atoms.", "run_times": ["r²SCAN and HSE06 on the channel's crystal (8 atoms): 8 s on 16 vCPUs (Intel Xeon).", "melt, quench and vibrations of the glass with PET-MAD, 6 runs (105 atoms): 1,625 to 1,738 s each on 4 vCPUs (AMD EPYC).", "r²SCAN relaxation of the glass in the DFT code, 6 runs (105 atoms): 248 to 1,075 s each on 16 vCPUs (AMD EPYC, Intel Xeon).", "levels of the glass in the DFT code, once with HSE06 and twice with dielectric-dependent PBE0, 6 runs (105 atoms): 567 to 941 s each on 16 vCPUs (AMD EPYC).", "melt and quench of the insulator on the channel with PET-MAD, 10 runs (278 atoms): 1,010 to 2,193 s each on 16 vCPUs (AMD EPYC, Intel Xeon).", "r²SCAN relaxation of the stack in the DFT code, 10 runs (374 atoms): 303 to 658 s each on 16 vCPUs (AMD EPYC, Intel Xeon)."]}